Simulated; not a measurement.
{"formula": "NaTb(SO4)2·H2O", "space_group": "P3_121", "property": "refractive index and optical absorption", "method": {"name": "r²SCAN by independent particles, moved to HSE06's gap, without excitons, local fields, phonons or spin–orbit coupling", "program": "our DFT code"}, "notes": ["The 4f electrons of Tb are held in the core, so every transition from or to them is missing, and the real crystal can absorb light below these onsets.", "The onsets share the error of HSE06's gap. In our tests on 19 crystals other than halides to which it gave over 6 eV, HSE06 missed the measured gap, mostly an edge of absorption, by 0.65 eV on average, and was usually too narrow.", "The remaining notes are on the crystal's structure and ground state.", "Tb is calculated as trivalent, with its 4f electrons held in the core, so their moment and levels are left out. Its PAW file is pslibrary's, regenerated with an added f projector that was set by agreement with VASP.", "Tb's filled 4f level can really lie above the anions' bands, and narrow the gap greatly.", "The gap in r²SCAN is usually too narrow, unless a real 4f level lies inside it."], "structure": {"cell": {"a": 6.848, "c": 12.687}, "sites": [["Na", "3a", 0.4733, 0, "1/3"], ["Tb", "3b", 0.4369, 0, "5/6"], ["H", "6c", 0.0425, 0.9506, 0.5432], ["S", "6c", 0.014, 0.4567, 0.4074], ["O", "3b", 0.0878, 0, "5/6"], ["O", "6c", 0.126, 0.3846, 0.9947], ["O", "6c", 0.1274, 0.6209, 0.8503], ["O", "6c", 0.1332, 0.6485, 0.3339], ["O", "6c", 0.1725, 0.414, 0.4682]], "relaxed_in": "r²SCAN", "starting_structure": "a calculated one from the Materials Project"}, "values": {"refractive_index_at_long_wavelengths": 1.61, "electronic_permittivity": 2.59, "refractive_index_at_589_nm": 1.62, "refractive_index_at_589_nm_by_polarisation": {"across c": 1.61, "along c": 1.65}, "birefringence_at_long_wavelengths": 0.037, "birefringence_at_589_nm": 0.039, "abbe_number": 78, "onset_of_direct_absorption_at_1_per_μm_eV": 8.45, "onset_above_band_gap_eV": 0.58, "onset_of_direct_absorption_at_10_per_μm_eV": 8.6, "direct_absorption_at_589_nm_per_μm": 0, "efficiency_of_an_ideal_solar_cell_0.5_μm_thick_by_direct_absorption_percent": 0.0}, "ground_state": {"method": "r²SCAN", "program": "our DFT code", "energy_above_hull_meV_per_atom": 0, "magnetic_order_without_4f_moments": "none"}, "notes_on_the_results": {"notes": ["Every transition is moved up by 1.18 eV, which makes the least direct gap 7.87 eV, as in HSE06. That is also its band gap.", "The transition across r²SCAN's least direct gap, at Γ, is forbidden or nearly so: its Kane energy 2|p|²/m is under 0.01 eV. The first transition at that point whose mean Kane energy is 1 eV or more lies 1.09 eV higher.", "Direct absorption that is under 1 per μm, but can still matter in a thick piece, begins at the least direct gap of 7.87 eV.", "The polarisations' onsets lie close together: their spread, from where one reaches 1 per μm to where all do, is 0.07 eV.", "Up to 15 eV, the mean ε₂, smoothed, has peaks of 2.3 at 9.5 eV and 4.2 at 11.7 eV."], "on_the_method": {"known_error": "We have no test with 4f electrons held in the core, and in our tests on 54 other crystals with direct gaps over 1.2 eV, it missed the refractive index measured below the gap by 3% on average."}}, "run_times": {"this_property": ["Our DFT code, HSE06 single point with band energies (45 atoms, 18 k-points, bands at 3 k-points): 5.5 min on 16 vCPUs (AMD EPYC).", "Our DFT code, r²SCAN single point with independent-particle optics, 2 runs (45 atoms, 48 k-points): 27 s (1 k-point for the optics, 105 empty bands) and 12 min (149 empty bands) on 16 vCPUs (AMD EPYC).", "Together these used 4.7 vCPU-hours."]}}